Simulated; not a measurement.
{"formula": "Ca[B(OH)4]2", "space_group": "P-1", "property": "relaxed structure and formation energy", "method": {"name": "r²SCAN+rVV10", "program": "dft", "known_error": "On layered crystals in our tests, it missed measured formation enthalpies by 0.08 eV per atom and volumes by 1.9% on average. Its competing phases and elements may have used one too. Put on one zero, their energies agreed within 0.13 meV per atom in nine of ten, but about one magnetic run in fifty ended in another state."}, "notes": ["A learned potential took the relaxation's first steps, and DFT finished it. No distortion of lower symmetry was looked for, except any that an order of spins or orbitals brings, so the crystal may be unstable against one.", "The hull is built from a list of measured and predicted phases of these elements, in the same method. Most of those were relaxed by a learned potential and then loosely by DFT, which in a few left the potential's cell as it was.", "The formation energy leaves out zero-point energy, which matters with so much hydrogen.", "A label such as H1 counts that element's sites, in the structure's order.", "The formation energy is relative to fcc Ca, H₂ molecules, α-rhombohedral B and O₂ molecules.", "The gap in r²SCAN+rVV10 is typically 20 to 30% too narrow, by our tests."], "values": {"formation_energy_eV_per_atom": -1.769, "energy_above_hull_meV_per_atom": 19, "cohesive_energy_eV_per_atom": 4.73, "band_gap_eV": 6.36, "gap_is_direct": false, "least_direct_gap_eV": 6.45, "density_g_per_cm3": 2.31, "volume_Å3_per_atom": 7.48, "magnetic_order": "none", "dimensions_of_bonding": 2, "is_polar": false, "nearest_neighbours_Å": {"H–O": 0.97, "B–O": 1.46, "Ca–O": 2.39}, "neighbours": {"Ca": "8 O at 2.39 to 2.57 Å", "H1 and H7": "1 O at 0.97 Å, facing 1 O at 2.01 to 2.11 Å (O–H···O 126 to 148°)", "H2, H5 and H8": "1 O at 0.98 to 0.99 Å, facing 1 O at 1.70 to 1.74 Å (O–H···O 164 to 175°)", "H3, H4 and H6": "1 O at 0.98 to 0.99 Å, facing 1 O at 1.76 to 1.84 Å (O–H···O 161 to 171°)", "B1 and B2": "4 O at 1.46 to 1.51 Å", "O1, O2, O3, O5, O6 and O7": "1 H at 0.97 to 0.99 Å, 1 B at 1.46 to 1.50 Å and 1 Ca at 2.40 to 2.57 Å", "O4": "1 H at 0.98 Å, 1 B at 1.51 Å and 2 Ca at 2.39 and 2.49 Å", "O8": "1 H at 0.98 Å and 1 B at 1.47 Å"}, "lowest_mixture_of_other_formulas": [{"formula": "CaB2O(OH)6·2H2O", "space_group": "P-1", "share_of_atoms": 0.662, "formation_energy_eV_per_atom": -1.692, "structure_is_from": "the Materials Project"}, {"formula": "Ca3[B3O3(OH)6]2·2H2O", "space_group": "C2/c", "share_of_atoms": 0.338, "formation_energy_eV_per_atom": -1.976}], "energy_above_that_mixture_meV_per_atom": 19}, "measured": ["Measured: density 2.14 g/cm³ (frolovite, measured specific gravity).", "Measured: density 2.14 g/cm³ (frolovite)."], "structure": {"cell": {"a": 5.625, "b": 7.656, "c": 7.851, "alpha": 64.62, "beta": 72.63, "gamma": 71.31}, "sites": [["Ca", "2i", 0.1526, 0.2331, 0.322], ["H", "2i", 0.0693, 0.7305, 0.9599], ["H", "2i", 0.1256, 0.7969, 0.2889], ["H", "2i", 0.1393, 0.3599, 0.7108], ["H", "2i", 0.3317, 0.4645, 0.45], ["H", "2i", 0.3733, 0.7915, 0.5758], ["H", "2i", 0.4111, 0.8466, 0.059], ["H", "2i", 0.4545, 0.3955, 0.0363], ["H", "2i", 0.4467, 0.0465, 0.7936], ["B", "2i", 0.1756, 0.9677, 0.7345], ["B", "2i", 0.4076, 0.4261, 0.7868], ["O", "2i", 0.0137, 0.139, 0.1183], ["O", "2i", 0.0608, 0.1815, 0.6642], ["O", "2i", 0.1947, 0.4788, 0.6891], ["O", "2i", 0.233, 0.9092, 0.5638], ["O", "2i", 0.3085, 0.4504, 0.9733], ["O", "2i", 0.4123, 0.9241, 0.8016], ["O", "2i", 0.4167, 0.4347, 0.3338], ["O", "2i", 0.4473, 0.7778, 0.1892]], "relaxed_in": "r²SCAN+rVV10", "before_relaxation": {"source": "a calculated one from the Materials Project", "space_group": "P-1", "cell": {"a": 5.64, "b": 7.654, "c": 7.865, "alpha": 64.91, "beta": 73.03, "gamma": 71.34}, "sites": [["Ca", "2i", 0.15, 0.2331, 0.3242], ["H", "2i", 0.08, 0.7244, 0.9554], ["H", "2i", 0.1263, 0.7992, 0.2835], ["H", "2i", 0.1412, 0.3569, 0.7098], ["H", "2i", 0.3326, 0.4647, 0.4512], ["H", "2i", 0.3753, 0.7906, 0.5763], ["H", "2i", 0.4118, 0.8464, 0.0545], ["H", "2i", 0.4512, 0.3973, 0.0377], ["H", "2i", 0.4515, 0.048, 0.7942], ["B", "2i", 0.1789, 0.9668, 0.7356], ["B", "2i", 0.4093, 0.4257, 0.7862], ["O", "2i", 0.0054, 0.1435, 0.1186], ["O", "2i", 0.0593, 0.1799, 0.6675], ["O", "2i", 0.1981, 0.4757, 0.6875], ["O", "2i", 0.2366, 0.9096, 0.564], ["O", "2i", 0.3083, 0.4529, 0.9712], ["O", "2i", 0.4157, 0.9256, 0.8024], ["O", "2i", 0.417, 0.4349, 0.3349], ["O", "2i", 0.4436, 0.7787, 0.1862]]}}, "notes_on_the_results": {"notes": ["Through its 8 O, Ca shares edges with 1 Ca and 2 B, and corners with 4 B. Through its 4 O, B1 shares edges with 2 Ca, and a corner with 1 Ca. Through its 4 O, B2 shares corners with 3 Ca.", "The strongest bonds, judged by their lengths, form layers, and the shortest contact between those is H–O at 1.70 Å. Between atoms other than H it is O–O at 2.68 Å.", "Another structure of this formula, one from the Materials Project in space group P-1 too but with its atoms arranged differently, lies 15 meV per atom below the crystal. That structure has a formation energy of −1.784 eV per atom and 7.4 Å³ per atom, and is listed with 38 atoms in its primitive cell. On its own mesh of k-points, that structure's gap is 5.9 eV in r²SCAN+rVV10.", "No moments survive from a start with parallel spins.", "The band gap is indirect, from the zone-boundary point k = (0.5, 0, 0.5) to Γ. The least direct gap lies at Γ. Here k is in the reciprocal axes of the conventional cell."]}, "run_times": {"relaxation_and_ground_state": ["The learned potential PET-MAD, first guess at the structure, which DFT may not use (38 atoms): 20 s on 4 vCPUs (AMD EPYC).", "r²SCAN+rVV10 single point (38 atoms, 36 k-points, spin-polarised): 10 s on 16 vCPUs (AMD EPYC).", "r²SCAN+rVV10 relaxation, 2 runs (38 atoms): 15 s (36 k-points, 8 steps) and 24 s (160 k-points, 2 steps) on 16 vCPUs (AMD EPYC).", "r²SCAN+rVV10 single point with band energies, 2 runs (38 atoms, 36 k-points): 11 s (bands at 37 k-points) and 32 s (bands at 143 k-points) on 16 vCPUs.", "Together these used 26 vCPU-minutes."]}}